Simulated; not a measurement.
{"formula": "C11H24N2O4", "space_group": "P1", "property": "refractive index and optical absorption", "method": {"name": "r²SCAN+rVV10 by independent particles, moved to HSE06's gap, without excitons, local fields, phonons or spin–orbit coupling", "program": "dft", "known_error": "In our tests on three crystals of molecules or rare-gas atoms the refractive index was 6 to 9% too high, partly because their relaxed cells are denser than the measured ones."}, "notes": ["The onsets rest on HSE06's gap, which is too narrow in such crystals, and leave out excitons, which lower a real edge and so take back much of that error, or reverse it. In our two tests, that gap lay 0.3 and 0.4 eV above the measured edge of absorption.", "Coordinates of k are in the reciprocal axes of the conventional cell.", "The remaining notes are on the crystal's structure and ground state.", "In a crystal of molecules, the gap in r²SCAN+rVV10 was typically 35 to 45% narrower than by G₀W₀ in our tests."], "values": {"refractive_index_at_long_wavelengths": 1.58, "electronic_permittivity": 2.48, "refractive_index_at_589_nm": 1.59, "refractive_index_at_589_nm_by_polarisation": {"at 32° from c": 1.54, "at 18° from b": 1.59, "at 25° from a": 1.64}, "birefringence_at_long_wavelengths": 0.091, "birefringence_at_589_nm": 0.097, "abbe_number": 69, "onset_of_direct_absorption_at_1_per_μm_eV": 6.95, "onset_above_band_gap_eV": 0.09, "onset_of_direct_absorption_at_10_per_μm_eV": 7.59, "direct_absorption_at_589_nm_per_μm": 0, "efficiency_of_an_ideal_solar_cell_0.5_μm_thick_by_direct_absorption_percent": 0.0}, "structure": {"cell": {"a": 5.057, "b": 5.377, "c": 12.758, "alpha": 92.43, "beta": 98.58, "gamma": 112.78}, "sites": [["C", "1a", 0, 0, 0], ["C", "1a", -0.0107, 0.8785, 0.8081], ["C", "1a", 0.467, 0.2325, 0.2909], ["C", "1a", 0.5583, 0.6253, 0.894], ["C", "1a", 0.5957, 0.241, 0.4082], ["C", "1a", 0.6072, 0.9683, 0.432], ["C", "1a", 0.6684, 0.2257, 0.2139], ["C", "1a", 0.8058, 0.899, 0.8905], ["C", "1a", 0.8391, 0.1398, 0.6682], ["C", "1a", 0.8514, 0.8671, 0.692], ["C", "1a", 0.9101, 0.5035, 0.2122], ["H", "1a", 0.0546, 0.4946, 0.1577], ["H", "1a", 0.0421, 0.5863, 0.2913], ["H", "1a", 0.0302, 0.6074, 0.6297], ["H", "1a", 0.0313, 0.6943, 0.8163], ["H", "1a", 0.1045, 0.8612, 0.0228], ["H", "1a", 0.1716, 0.201, 1.0004], ["H", "1a", 0.2016, 0.0506, 0.8236], ["H", "1a", 0.1912, 0.1658, 0.4511], ["H", "1a", 0.2521, 0.9404, 0.6466], ["H", "1a", 0.2584, 0.0565, 0.2718], ["H", "1a", 0.4138, 0.4994, 0.4693], ["H", "1a", 0.4196, 0.4138, 0.283], ["H", "1a", 0.4682, 0.2828, 0.5545], ["H", "1a", 0.4192, 0.6441, 0.9491], ["H", "1a", 0.4219, 0.5396, 0.8158], ["H", "1a", 0.5378, 0.1538, 0.1339], ["H", "1a", 0.6482, 0.4794, 0.922], ["H", "1a", 0.6326, 0.7059, 0.6732], ["H", "1a", 0.7121, 0.0463, 0.8682], ["H", "1a", 0.761, 0.0773, 0.2351], ["H", "1a", 0.8165, 0.6475, 0.1857], ["H", "1a", 0.8142, 0.4021, 0.4286], ["H", "1a", 0.8742, 0.0109, 0.0612], ["H", "1a", 0.9724, 0.8229, 0.5442], ["O", "1a", 0.0564, 0.3087, 0.6369], ["O", "1a", 0.3912, 0.8003, 0.4643], ["O", "1a", 0.6172, 0.1796, 0.683], ["O", "1a", 0.828, 0.9272, 0.4165], ["N", "1a", 0.0357, 0.8046, 0.6234], ["N", "1a", 0.4074, 0.3019, 0.4753]], "relaxed_in": "r²SCAN+rVV10", "starting_structure": "a measured one from the Crystallography Open Database"}, "ground_state": {"method": "r²SCAN+rVV10", "program": "dft", "energy_above_hull_meV_per_atom": 65, "magnetic_order": "none"}, "notes_on_the_results": {"notes": ["Every transition is moved up by 1.32 eV, which makes the least direct gap 6.90 eV, as in HSE06. The band gap in HSE06 is 6.85 eV, and without phonons nothing is absorbed between the two.", "The transition across r²SCAN+rVV10's least direct gap, at a point near k = (0.06, −0.32, 0.48), is weak: its Kane energy 2|p|²/m is 0.02 eV, as a mean over polarisations. The first transition at that point whose mean Kane energy is 1 eV or more lies 1.06 eV higher.", "Some polarisation reaches 1 per μm at 6.90 eV, and at 7.20 eV all of them do, a spread of 0.29 eV. The first polarisation lies at 54° from a and the last at 20° from c, 79° apart. In between, the strongest absorption falls back to 1.7 per μm, at 7.02 eV.", "Up to 14 eV, the mean ε₂, smoothed by 0.1 eV, has a peak of 2.2 at 8.0 eV.", "The remaining notes are on the crystal's structure and ground state.", "Its volume ends 6% smaller than in the measured structure from which it began. The calculation leaves out thermal and zero-point expansion."]}, "run_times": {"this_property": ["HSE06 single point with band energies (41 atoms, 24 k-points, bands at 7 k-points): 32 s on 16 vCPUs (AMD EPYC).", "r²SCAN+rVV10 single point with independent-particle optics (41 atoms, 60 k-points, 30-point k-mesh for the optics, 142 bands, k·p interpolation between the k-points): 32 s on 16 vCPUs (AMD EPYC).", "r²SCAN+rVV10 single point with independent-particle optics (41 atoms, 60 k-points, 1 k-point for the optics, 65 empty bands): 22 s on 16 vCPUs (AMD EPYC).", "Together these used 23 vCPU-minutes."]}}